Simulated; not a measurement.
{"formula": "Ca2Cu5Si3", "space_group": "Ibam", "property": "optical response and colour of a metal", "method": {"name": "r²SCAN", "program": "dft", "known_error": "In our tests on 21 metals, its reflectance near 633 nm missed the measured one by 4 percentage points in the median, but by 19 to 28 in copper, TiN and AuAl₂, and in an earlier test by 38 in VN."}, "notes": ["The spectrum is that of independent particles, without local fields or spin–orbit coupling. The free electrons' damping isn't calculated, but taken as 0.1 eV. The transitions between bands are smeared by 0.1 eV, and their lifetimes, which would smooth peaks and dips, are left out.", "A reflectance is a flat surface's at normal incidence, and the colour is that of its mirror reflection in daylight. They and ε are means over polarisations. The film is free-standing and has that mean ε, and the sunlight is AM1.5G. The sphere is far smaller than the wavelength, and a value for a range is a mean over photon energy.", "r²SCAN puts the filled d bands of Cu too high, so any transitions from them begin too low, in a true metal by some tenths of an eV.", "The lowest plasmon is taken as the first energy at which ε₁ rises through zero with an ε₂ under 2, or under 5 if that zero is sharp. The strongest peak of energy loss can lie far higher. Over 8 eV ε₁ often grazes zero, so the plasmon can be many eV wide, and another zero could have counted. Its energy hasn't been tested against measurement."], "values": {"unscreened_plasma_energy_of_free_electrons_eV": 3.83, "least_unscreened_plasma_energy_over_polarisations_eV": 3.35, "polarisation_of_plasmon_and_onset": "along c", "lowest_plasmon_eV": 14.33, "interband_onset_eV": null, "reflectance_percent": {"450 nm": 44, "550 nm": 64, "633 nm": 68, "650 nm": 68}, "permittivity_at_633_nm": {"ε1": -11, "ε2": 12}, "interband_ε2": {"0.5 eV": 133, "0.75 eV": 65, "1 eV": 39, "1.25 eV": 23, "1.5 eV": 17, "2 eV": 11, "3 eV": 7.4, "5 eV": 7.0}, "plasmonic_quality_−ε1/ε2_at_633_nm": 0.88, "colour_CIELAB": {"L*": 83, "a*": -2, "b*": 18, "C*": 18}, "sunlight_absorbed_by_an_opaque_piece_percent": 32, "daylight_through_a_10_nm_film_percent": 40, "width_of_hyperbolic_range_eV": 0.0, "absorption_of_a_small_sphere_in_water_um2_per_um3": {"400 to 700 nm": 29, "700 to 1350 nm": 4.5}, "mean_interband_ε2_from_800_to_2500_nm": 48}, "structure": {"cell": {"a": 9.879, "b": 11.267, "c": 5.755}, "sites": [["Ca", "8j", 0.2439, 0.1253, 0], ["Cu", "4a", 0, 0, 0.25], ["Cu", "8g", 0, 0.2539, 0.25], ["Cu", "8j", 0.1383, 0.385, 0], ["Si", "4b", 0.5, 0, 0.25], ["Si", "8j", 0.1254, 0.8703, 0]], "relaxed_in": "r²SCAN", "starting_structure": "a calculated one from the Alexandria database"}, "ground_state": {"method": "r²SCAN", "program": "dft", "energy_above_hull_meV_per_atom": 45, "magnetic_order": "none"}, "notes_on_the_results": {"notes": ["The free electrons' plasma energy is 3.83 eV (3.7 along a, 3.3 along b and 4.4 along c). The plasmon is given for light polarised along c, where the crystal conducts best. That polarisation's ε₁ first rises through zero at 2.68 eV, but with an ε₂ of 7.2 that is too damped to count as a plasmon. The lowest zero that is sharp, or has little loss, is the plasmon at 14.33 eV.", "Up to 8 eV, the mean ε₂ of the transitions between bands has a local peak of 8.5 at 4.1 eV. For light polarised along c, the ε₂ of the transitions between bands is already over 1 at 0.3 eV, the lowest energy that is looked at, so no onset is given. A clear window, in which it stays under 1 just above the plasmon, is looked for only where the plasmon lies under 5 eV.", "At 633 nm, depending on the polarisation, it reflects 72% along a, 63% along b and 68% along c, a contrast of 9 points.", "Between 0.5 and 5 eV, a small sphere of it in water absorbs with its most prominent peak at 2.96 eV, where its cross-section for each volume is 42 μm² per μm³ and ε is −1.8 + 4.5i for the polarisation that absorbs most. By 5 eV that cross-section has risen further, to 72. The sphere's plasmon needs ε₁ near −3.5 and a small ε₂.", "From 3.13 eV to 4.37 eV, ε₁ is negative for one polarisation and positive for another, and that is the widest of several such stretches. But to count as hyperbolic it has to be larger in size than ε₂ in both, and no such range is 0.05 eV wide. Within that stretch it comes nearest at 3.18 eV, where ε is 0.60 + 4.5i along a, −1.0 + 7.7i along b and −0.93 + 8.7i along c."]}, "run_times": {"this_property": ["r²SCAN single point with independent-particle optics (20 atoms, 256 k-points, 128-point k-mesh for the optics, 246 bands, k·p interpolation between the k-points): 71 s on 16 vCPUs (AMD EPYC)."]}}